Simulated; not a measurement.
{"property": "capture of carriers at a defect's level", "host": "Hf₀.₅Zr₀.₅O₂ in hafnia's polar orthorhombic form, with Hf and Zr in alternate (001) planes", "formula": "HfZrO4", "space_group": "Pc", "defect": "Si on a site of Hf next to Ta on a site of Hf", "symbol": "Si_Hf–Ta_Hf", "level": "(+1/0)", "series": ["Capture at the levels of Si_Hf–Ta_Hf in Hf₀.₅Zr₀.₅O₂ in hafnia's polar orthorhombic form, with Hf and Zr in alternate (001) planes", "Capture at the (+1/0) level of Si_Hf in Hf₀.₅Zr₀.₅O₂ in hafnia's polar orthorhombic form, with Hf and Zr in alternate (001) planes, alone and with a neighbouring defect", "Capture at the (+1/0) level of Ta_Hf in Hf₀.₅Zr₀.₅O₂ in hafnia's polar orthorhombic form, with Hf and Zr in alternate (001) planes, alone and with a neighbouring defect"], "method": "Every value is calculated by DFT, and not measured, in our plane-wave PAW DFT code. Each is under its method's name: the screened hybrid HSE06; DD-r²SCAN, which is r²SCAN with a share of 1/ε∞ = 0.205 of unscreened exact exchange; the middle-range hybrid HISS; or plain r²SCAN, whose gap is too narrow. The cell has 144 sites, on r²SCAN's lattice, with one mean-value k-point and smooth cutoffs centred on 510 eV (HSE06 and HISS) and 540 eV (DD-r²SCAN and r²SCAN). Each charge's start came from a search of many sites, shapes and spins in r²SCAN and HSE06, on an earlier build. HSE06 relaxed those starts. To find two states that a downhill path joins, one charge's structure is then given the other charge and relaxed. Each method relaxed both states at those spins, and followed each along the line through the minima, with closed shells kept unpolarised. Lower electronic states were searched for at both minima's structures, and not at the other points. The points take a looser SCF tolerance than the default, which moved a test's energy by under 0.2 meV. Where the carrier leaves its orbital on the defect, the difference of the two curves is extended as a straight line. Levels have Kumagai and Oba's correction (Phys. Rev. B 89, 195205), and count from that method's own band edges. The ions beyond the cell are added, as a second vibration that a point charge displaces, to the relaxation energies, Huang–Rhys factors, light, barriers and cross-sections. Cross-sections follow Alkauskas, Yan and Van de Walle (Phys. Rev. B 90, 075202), on each method's anharmonic curves. All take HSE06's electron–phonon coupling with the bands within 26 meV of the edge, uncorrected for the cell's charge, and a point charge's Sommerfeld factor at HSE06's harmonic mean mass. That analysis is by our own code. There is no spin–orbit coupling, dispersion term, vibrational entropy or narrowing of the gap by vibrations.", "lab_check": {"result": "This kind missed most of the marks that were set before it was compared with measurements. Only its levels passed. The figures are HSE06's, mostly for Si, Ge and GaN, and no gate oxide or silicon nitride was checked.", "levels": "Passed in HSE06 and DD-r²SCAN, and missed in the other two. 55 of 57 were found, and missed by 0.13 eV on average (10% of the gap), and by up to 0.67. DD-r²SCAN's missed by 0.13, HISS's by 0.18 and r²SCAN's by 0.28. Differences within a host missed by 0.14 eV, which is 90% of their mean size, though those over 0.2 eV had the right sign in 93% of pairs. The only three in oxides (Ga₂O₃ and ZnO) were all about 0.4 eV too shallow (34 to 71% of their depth). HSE06's gaps of GaN and AlN are 8% too narrow, and the other hybrids' 5 to 16% too wide. Oxides' gaps may be further off.", "relaxation_energies": "Missed. 20 were too large by 0.17 eV on average (53% of the measured mean), as an offset and not a factor, and the other hybrids' were larger still. In GaN about 0.07 eV of that comes from how the measured ones are defined. Changes within a host were good to 28%, and those over 0.1 eV had the right sign in 96% of pairs. Ten phonon energies were 37% too low, largely as they leave out the ions beyond the cell.", "light": "Missed. All 16 energies were too low, by 0.45 eV on average (17%; DD-r²SCAN's missed by 12% and HISS's by 11%) and by up to 1.3 in ZnO, though changes over 0.2 eV within a host all had the right sign. Ten widths in GaN were within 11% on average, but their order was unreliable.", "cross_sections": "Missed badly. 30 of 44 got a value. The 16 that release under three times their relaxation energy were off by a median factor of 10, and by up to 10⁵. The other 14 were off by a median factor of about 6,000, and by up to 10¹⁰ or more, nearly all too low, as were all 7 at attractive centres.", "barriers": "Missed. The cross-sections' own had a value for only 11, which missed by 0.02 eV on average, or as much as their size. Of the 16 classical barriers on the curves, 8 were under 0.1 eV, and the rest were 0.12 to 2.3 eV. So a high barrier or a small cross-section here doesn't show that the real capture is slow."}, "known_error": "A random sample, of 69 levels of 25 defects, was repeated in HSE06 in a cell about twice as large, at one k-point. In gaps over 2 eV the levels moved by 0.3% of the gap on average, the relaxation energies by 1.5% of their mean and the barriers by 5% of theirs. In narrower gaps those were 1.3%, 7% and 27%, the last mostly in a few cases. Cross-sections typically moved under twofold, but at worst by over 10⁵ (in Ge). By the later, fuller set of those repeats, about one in nine distances between the minima, and one in seven Huang–Rhys factors, moved by 10% or more. Searching 26 crossings in all coordinates changed their barriers by about 20% of their mean, and lowered 5 by over 0.1 eV. In a small cell, VASP's HSE06 repeated 172 sums of the two relaxation energies to 0.3% of their mean in the wider gaps, and to 0.5% in the narrower. In one more it ended in another electronic state, and was 55% higher. A barrier that rests on an extended curve is rough. Searching 61 defects again, with three times the random moves, found a lower state at 7 of their 183 stable charges (4%).", "definitions": "Q is the mass-weighted distance along the straight line from the higher charge's minimum (x = 0) to the lower's (x = 1). A charge's relaxation energy is its energy at the other's structure above its own minimum. Its phonon energy is from the cell's curvature along Q about that minimum, and its Huang–Rhys factor counts the phonons in its relaxation. A barrier on the curves is the least classical energy at which the two states meet, with the carrier at its band's edge. Tunnelling or a crossing off the line can make a real activation energy far lower, and a repulsive centre's field adds to it. Marcus's is (released − λ)²/4λ, for the mean relaxation energy λ, where the two are within twofold. A capture is inverted if it releases more than the final charge's relaxation energy. Light's energies are vertical ones, between the level and that band's edge. They're given where they lie in the gap and both charges keep the carrier on the defect, and don't show that it glows. A width is at half height, for a Gaussian. It takes one vibration along the line for all those in the cell, and so is narrower than they would give wherever soft and stiff ones both take part. A cross-section is for direct capture by many phonons alone, into one final structure, and is the coefficient over √(3kT/m), with the density-of-states mass. It leaves out capture through excited or hydrogen-like states, other vibrations, Auger capture and light, so a real one can be far larger. The carrier is taken to be in its band, though many oxides trap holes by themselves. A host's atom between the sites, with an empty site beside it, has sometimes just swung aside by about 1 Å, with its bonds whole. A small v is a vacancy.", "notes_with_values_in_HSE06_unless_they_name_another_method": ["In this host HSE06 traps a hole with no defect, about 0.35 eV from its band's edge. So a defect binds one only by as much as its level is deeper than that.", "Some of these results are doubtful; see the notes after them."], "band_gap_eV": {"HSE06": 5.62, "DD-r²SCAN": 6.33, "HISS": 6.49, "r²SCAN": 4.47}, "level_above_valence_band_eV": {"HSE06": 4.89, "DD-r²SCAN": 5.23, "HISS": 5.43, "r²SCAN": 4.15}, "distance_between_the_minima_u½Å": {"HSE06": 1.46, "DD-r²SCAN": 1.51, "HISS": 1.52, "r²SCAN": 1.32}, "longest_move_of_an_atom_Å": {"HSE06": 0.11, "DD-r²SCAN": 0.11, "HISS": 0.11, "r²SCAN": 0.09}, "part_of_each_relaxation_energy_from_ions_beyond_the_cell_eV": 0.29, "states": [{"charge": 1, "net_spin_μB": 0, "structure_in_HSE06": "One Ta lies on a 7-fold site of Hf, with 7 O at 1.91 to 2.30 Å. One Si lies 0.65 Å from a 7-fold site of Hf, with 4 O at 1.64 to 1.69 Å. Those two atoms are 4.16 Å apart.", "relaxation_energy_eV": {"HSE06": 0.89, "DD-r²SCAN": 0.95, "HISS": 1.01, "r²SCAN": 0.74}, "phonon_energy_meV": {"HSE06": 50, "DD-r²SCAN": 50, "HISS": 52, "r²SCAN": 47}, "Huang_Rhys_factor": {"HSE06": 16.0, "DD-r²SCAN": 17.0, "HISS": 17.0, "r²SCAN": 13.0}}, {"charge": 0, "net_spin_μB": 1, "structure_in_HSE06": "One Ta lies on a 7-fold site of Hf, with 7 O at 1.95 to 2.39 Å. One Si lies 0.66 Å from a 7-fold site of Hf, with 4 O at 1.64 to 1.69 Å. Those two atoms are 4.16 Å apart.", "relaxation_is_a_rough_one_from_an_extended_curve_in": "r²SCAN", "relaxation_energy_eV": {"HSE06": 0.8, "DD-r²SCAN": 0.87, "HISS": 0.96, "r²SCAN": 0.65}, "phonon_energy_meV": {"HSE06": 47, "DD-r²SCAN": 47, "HISS": 50, "r²SCAN": 42}, "Huang_Rhys_factor": {"HSE06": 14.0, "DD-r²SCAN": 16.0, "HISS": 17.0, "r²SCAN": 12.0}}], "electron_capture": {"reaction": "Si_Hf–Ta_Hf(+1) + e⁻ → Si_Hf–Ta_Hf(0)", "centre": "attractive", "energy_released_eV": {"HSE06": 0.73, "DD-r²SCAN": 1.1, "HISS": 1.06, "r²SCAN": 0.31}, "barrier_rests_on_an_extended_curve_in": "DD-r²SCAN, HISS and r²SCAN", "barrier_on_the_curves_eV": {"HSE06": 0.0, "DD-r²SCAN": 0.02, "HISS": 0.0, "r²SCAN": 0.05}, "Marcus's_barrier_eV": {"HSE06": 0.0, "DD-r²SCAN": 0.01, "HISS": 0.0, "r²SCAN": 0.05}, "emitted_light_eV": {"DD-r²SCAN": 0.23, "HISS": 0.11}, "absorbed_light_that_frees_the_carrier_eV": {"HSE06": 1.62, "DD-r²SCAN": 2.05, "HISS": 2.07, "r²SCAN": 1.06}, "doubts_on_the_cross_section": "A value over 2.4e-14 cm² passes what s-wave scattering allows at 300 K, so it only shows that the capture is very fast.", "direct_multiphonon_cross_section_at_300_K_cm²": {"HSE06": 1.1e-13, "DD-r²SCAN": 8.1e-14, "HISS": 1e-13, "r²SCAN": 1.9e-14}, "its_range_among_the_hybrids_in_decades": 0.1, "in_HSE06": {"coupling_eV_per_u½Å": 0.042, "coupling_taken_at": "Si_Hf–Ta_Hf(0)", "Sommerfeld_factor_at_300_K": 9.2, "coefficient_at_300_K_cm³_per_s": 9.2e-07, "cross_section_cm²": {"150 K": 2.3e-13, "450 K": 6.3e-14}, "its_activation_energy_near_300_K_eV": -0.03}}, "hole_capture": {"reaction": "Si_Hf–Ta_Hf(0) + h⁺ → Si_Hf–Ta_Hf(+1)", "centre": "neutral", "energy_released_eV": {"HSE06": 4.89, "DD-r²SCAN": 5.23, "HISS": 5.43, "r²SCAN": 4.15}, "barrier_on_the_curves_eV": {"HSE06": "over 2.5", "DD-r²SCAN": "over 2.5", "HISS": "over 2.5", "r²SCAN": "over 2.5"}, "Marcus's_barrier_eV": {"HSE06": "over 2.5", "DD-r²SCAN": "over 2.5", "HISS": "over 2.5", "r²SCAN": "over 2.5"}, "emitted_light_eV": {"HSE06": 4.0, "DD-r²SCAN": 4.28, "HISS": 4.42, "r²SCAN": 3.41}, "its_width_at_0_K_eV": {"HSE06": 0.55, "DD-r²SCAN": 0.56, "HISS": 0.58, "r²SCAN": 0.51}, "absorbed_light_that_frees_the_carrier_eV": {"DD-r²SCAN": 6.1, "HISS": 6.39}, "doubts_on_the_cross_section": "In HSE06 the capture releases over three times its relaxation energy, where one vibration gives far too little, and other routes usually take over.", "direct_multiphonon_cross_section_at_300_K_cm²": {"HSE06": "under 1e-24", "DD-r²SCAN": "under 1e-24", "HISS": "under 1e-24", "r²SCAN": "under 1e-24"}, "in_HSE06": {"coupling_eV_per_u½Å": 0.013, "coupling_taken_at": "Si_Hf–Ta_Hf(+1)", "Sommerfeld_factor_at_300_K": 1.0}}, "agreement_between_methods": {"the_level_lies": {"in the gap's upper half": "HSE06, DD-r²SCAN, HISS and r²SCAN"}, "the_lower_barrier_on_the_curves_is": {"the electron's": "HSE06, DD-r²SCAN, HISS and r²SCAN"}, "the_electron's_capture_is": {"not inverted": "HSE06 and r²SCAN", "inverted": "DD-r²SCAN and HISS"}, "the_hole's_capture_is": {"inverted": "HSE06, DD-r²SCAN, HISS and r²SCAN"}, "range_of_λ_among_the_hybrids_as_percent_of_its_mean": 15}, "atoms_in_HSE06": {"orbital_that_takes_the_carrier": "By Löwdin's projections at x = 0.5 and one k-point, which can make like atoms differ, it has 66% on Ta1 (mostly d), and 3% on the half of the atoms that is furthest from the defect.", "bonds_and_near_distances_that_change_most_Å_from_+1_to_0": ["Zr2–O6 2.246 → 2.127", "O6–Ta1 1.951 → 2.057", "O7–Zr3 2.293 → 2.201", "O11–Ta1 2.304 → 2.392", "Zr1–O9 2.212 → 2.127", "O7–Ta1 2.022 → 2.102"], "columns": "atom | place at x = 0, in Å from the defect's middle | move to x = 1, in Å | moments at x = 0 and 1, in μB | Bader charges likewise", "nearest_atoms": ["Ta1 | -1.52 -1.42 0.10 | 0.02 -0.01 0.03 | 0.00 0.69 | 3.12 2.71", "Si1 | 1.52 1.42 -0.10 | 0.01 0.00 0.00 | 0.00 0.00 | 3.28 3.27", "O1 | 0.33 2.39 -0.70 | 0.00 0.00 0.00 | 0.00 0.00 | -1.56 -1.56", "O2 | 2.92 2.08 -0.71 | 0.00 0.01 -0.01 | 0.00 0.00 | -1.53 -1.53", "O3 | 1.67 1.84 1.51 | 0.01 0.01 -0.01 | 0.00 0.00 | -1.55 -1.55", "O4 | 1.80 0.03 -1.03 | 0.01 0.00 0.01 | 0.00 0.00 | -1.54 -1.54", "O5 | -0.77 -0.36 -1.30 | 0.02 -0.01 -0.03 | 0.00 0.01 | -1.26 -1.29", "O6 | -2.37 -3.02 -0.61 | -0.04 -0.05 -0.08 | 0.00 0.03 | -1.34 -1.37", "O7 | -2.87 -0.52 1.31 | -0.07 0.00 0.05 | 0.00 0.03 | -1.36 -1.38", "O8 | -0.97 -2.48 1.80 | 0.02 0.00 0.03 | 0.00 0.01 | -1.34 -1.35", "O9 | -0.34 -0.16 1.27 | -0.01 0.06 0.09 | 0.00 0.03 | -1.32 -1.32", "O10 | 0.20 -2.44 -0.57 | 0.01 -0.05 -0.06 | 0.00 0.02 | -1.35 -1.35", "O11 | -3.19 -0.44 -1.14 | -0.02 0.04 -0.03 | 0.00 0.01 | -1.35 -1.35", "O12 | 2.51 -0.56 1.43 | 0.00 0.00 0.01 | 0.00 0.00 | -1.34 -1.34", "Zr1 | -1.80 0.88 2.58 | -0.01 -0.02 -0.01 | 0.00 0.03 | 2.75 2.73", "Zr2 | -1.78 -4.13 -2.47 | -0.01 0.02 0.03 | 0.00 0.02 | 2.75 2.73", "Zr3 | -4.48 -1.47 2.63 | 0.00 0.02 -0.01 | 0.00 0.01 | 2.75 2.74"]}, "curves_in_HSE06": {"columns": "x | Q in u½Å | the cell's energy in eV above its own minimum, of Si_Hf–Ta_Hf(+1) | of Si_Hf–Ta_Hf(0). Brackets mark a point that the curve leaves out, as one charge's electrons are changing their state there or before it, and a dash one that wasn't obtained.", "points": ["-1.97 | -2.88 | 2.611 | –", "-1.46 | -2.14 | 1.409 | –", "-0.97 | -1.42 | 0.607 | –", "-0.48 | -0.69 | 0.144 | (0.770)", "0.00 | 0.00 | 0.000 | 0.512", "0.25 | 0.36 | 0.039 | 0.299", "0.50 | 0.73 | 0.154 | 0.136", "0.75 | 1.09 | 0.344 | 0.035", "1.00 | 1.46 | 0.608 | 0.000", "1.50 | 2.20 | 1.364 | 0.146", "2.02 | 2.95 | 2.444 | 0.605", "2.55 | 3.71 | 3.858 | 1.405", "3.09 | 4.51 | 5.674 | 2.607"]}, "host_crystal": {"primitive_cell_Å": ["0.0000 5.0511 0.0000", "-0.0077 0.0000 5.0781", "5.2654 0.0000 -0.0080"], "supercell_matrix": [[-2, 1, -1], [1, -2, -1], [-1, -2, 1]], "nearest_image_Å": 12.5, "means_over_directions_in_r²SCAN": {"optical_permittivity": 4.88, "static_permittivity": 23.6, "mean_longitudinal_optical_phonon_meV": 83}, "masses_of_one_band_and_valley_in_HSE06": {"electron": {"density_of_states": 1.8, "harmonic_mean": 1.8}, "hole": {"density_of_states": 2.5, "harmonic_mean": 1.7}}}, "notes_on_the_results": {"notes_with_values_in_HSE06_unless_they_name_another_method": ["Si_Hf–Ta_Hf(0) is never the lowest charge (a negative U), by at least 0.08 eV: +1 and -1 are equal at 4.81 eV from the valence band's edge."]}, "run_times": ["HSE06 relaxation and search for lower electronic states in our DFT code, 3 runs (144 atoms): 30 to 55 s each on one H100.", "HSE06 in our DFT code: both charges' relaxations, the points of both curves, and the searches for lower electronic states (144 atoms): 244 s on one H100.", "HSE06 relaxation of the perfect supercell, and band edges in the primitive cell, in our DFT code (144 atoms): 24 s on one H200.", "HSE06 electron–phonon couplings with the band edges in our DFT code (144 atoms): 161 s on one H100.", "DD-r²SCAN in our DFT code: both charges' relaxations, the points of both curves, and the searches for lower electronic states (144 atoms): 285 s on one H100.", "DD-r²SCAN relaxation of the perfect supercell, and band edges in the primitive cell, in our DFT code (144 atoms): 24 s on one H200.", "HISS in our DFT code: both charges' relaxations, the points of both curves, and the searches for lower electronic states (144 atoms): 352 s on one H100.", "HISS relaxation of the perfect supercell, and band edges in the primitive cell, in our DFT code (144 atoms): 34 s on one H200.", "r²SCAN in our DFT code: both charges' relaxations, the points of both curves, and the searches for lower electronic states (144 atoms): 888 s on 32 vCPUs (Intel Xeon 6975P-C).", "r²SCAN relaxation of the perfect supercell, and band edges in the primitive cell, in our DFT code (144 atoms): 17 s on 32 vCPUs (AMD EPYC)."]}